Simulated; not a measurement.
{"formula": "La2Pd2Pb", "space_group": "P4/mbm", "property": "electric field gradients and quadrupole couplings", "method": {"name": "r²SCAN", "program": "our DFT code", "known_error": "In our tests on 74 crystals, 83 quadrupole couplings of various elements lay typically 10% from the measured ones, and within 25% four times in five, though small ones can be far off."}, "notes": ["The gradients are for atoms at rest. Vzz is the tensor's principal value of largest size. A coupling is the size of eQVzz/h, for the isotope's tabulated quadrupole moment Q (Stone, IAEA, INDC(NDS)-0833, 2021).", "Spin–orbit coupling is left out, which can move the gradients at and beside Pb. In our tests it moved some heavy elements' by next to nothing, and Bi's in Bi₂Se₃ by over half.", "The gradient at Pd is what is left of large parts that cancel. In our repeats of gradients over 0.3 × 10²¹ V/m² that passed our other checks, our DFT code's and VASP's sizes differed by over a quarter at 3 of 36 sites of Pd and 12 of 55 of Pt.", "We haven't compared a gradient at Pb with measurement, so the known error doesn't cover it."], "caution": "Some of these results are doubtful; see the notes after them.", "structure": {"cell": {"a": 8.036, "c": 3.918}, "sites": [["La", "4g", 0.1793, 0.6793, 0], ["Pd", "4h", 0.3767, 0.8767, 0.5], ["Pb", "2b", 0, 0, 0.5]], "relaxed_in": "r²SCAN", "starting_structure": "a measured one from the Crystallography Open Database"}, "values": {"sites": {"La": {"Vzz_1e21_V_per_m2": 3.15, "asymmetry": 0.2, "Vzz_axis": "at right angles to c", "isotope": "139La", "quadrupole_coupling_size_MHz": 15.7, "highest_NQR_line_MHz": 3.35}, "Pd": {"Vzz_1e21_V_per_m2": 12.9, "asymmetry": 0.19, "isotope": "105Pd", "quadrupole_coupling_size_MHz": 206, "highest_NQR_line_MHz": 61.5}, "Pb": {"Vzz_1e21_V_per_m2": 15.7, "asymmetry": 0.0}}}, "ground_state": {"method": "r²SCAN", "program": "our DFT code", "energy_above_hull_meV_per_atom": 0, "magnetic_order": "none"}, "notes_on_the_results": {"notes": ["At Pd and Pb, a coarser mesh of k-points may change the gradient by up to a quarter, or by 0.04 × 10²¹ V/m² where it is small."]}, "run_times": {"this_property": ["Our DFT code, r²SCAN single point with electric field gradients (10 atoms, 1,500 k-points): 16 s on 16 vCPUs (AMD EPYC).", "Our DFT code, r²SCAN single point with electric field gradients (10 atoms, 704 k-points): 33 s on 4 vCPUs (AMD EPYC).", "Together these used 6.5 vCPU-minutes."]}}